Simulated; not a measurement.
{"formula": "Cu2SiSe3", "space_group": "Imm2", "property": "electric field gradients and quadrupole couplings", "method": {"name": "r²SCAN", "program": "dft", "known_error": "In our tests on 74 crystals, 83 quadrupole couplings of various elements lay typically 10% from the measured ones, and within 25% four times in five, though small ones can be far off."}, "notes": ["The gradients are for atoms at rest. Vzz is the tensor's principal value of largest size. A coupling is the size of eQVzz/h, for the isotope's tabulated quadrupole moment Q (Stone, IAEA, INDC(NDS)-0833, 2021). A site's number counts its element's sites in the structure's order.", "The remaining notes are on the crystal's structure and ground state.", "r²SCAN puts Cu's and Ag's filled d levels too high, so such a compound's gap is typically 0.6 to 1.1 eV too narrow, and can close."], "caution": "Some of these results are doubtful; see the notes after them.", "values": {"sites": {"Cu": {"Vzz_1e21_V_per_m2": 1.68, "asymmetry": 0.14, "Vzz_axis": "at 87° to its shortest bond (to Se)", "isotope": "63Cu", "quadrupole_coupling_size_MHz": 8.95, "highest_NQR_line_MHz": 4.49}, "Si": {"Vzz_1e21_V_per_m2": -3.26, "asymmetry": 0.51}, "Se1": {"Vzz_1e21_V_per_m2": -27.1, "asymmetry": 0.81}, "Se2": {"Vzz_1e21_V_per_m2": 26.0, "asymmetry": 0.15}}}, "structure": {"cell": {"a": 3.888, "b": 11.549, "c": 5.536}, "sites": [["Cu", "4d", 0, 0.3357, 0], ["Si", "2a", 0, 0, 0.034], ["Se", "2b", 0, 0.5, 0.2715], ["Se", "4d", 0, 0.1655, 0.2514]], "relaxed_in": "r²SCAN", "starting_structure": "a calculated one from the Open Quantum Materials Database"}, "ground_state": {"method": "r²SCAN", "program": "dft", "energy_above_hull_meV_per_atom": 27, "magnetic_order": "none"}, "notes_on_the_results": {"notes": ["Among the atoms of Cu, Vzz lies along 2 different directions.", "By Löwdin's projections, Cu's d orbitals hold 9.82 electrons, and dxy + dx²−y² − (dxz + dyz)/2 − dz² is 0.00, with z along the axis of Vzz. These counts move charge from anions to cations, so they compare only between sites with like neighbours, and to about 0.03 electron. A positive imbalance makes Vzz more positive, but uneven p orbitals, which aren't counted, often outweigh it.", "At Si, Se1 and Se2, a coarser mesh of k-points may change the gradient by up to a quarter, or by 0.04 × 10²¹ V/m² where it is small.", "Where the asymmetry is near 1, Vzz's sign and axis say little.", "The remaining notes are on the crystal's structure and ground state.", "Another structure of this formula, one from the Materials Project in space group Cc, lies 8 meV per atom below the crystal."]}, "run_times": {"this_property": ["r²SCAN single point with electric field gradients (6 atoms, 3,087 k-points): 28 s on 16 vCPUs (AMD EPYC).", "r²SCAN single point with electric field gradients (6 atoms, 1,536 k-points): 50 s on 4 vCPUs (AMD EPYC).", "r²SCAN single point (6 atoms, 960 k-points): 44 s on 4 vCPUs (AMD EPYC).", "Together these used 14 vCPU-minutes."]}}